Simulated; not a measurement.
{"formula": "LaY3Ag2", "space_group": "P4/mmm", "property": "relaxed structure and formation energy", "method": {"name": "r²SCAN", "program": "dft", "known_error": "On alloys and other crystals with few anions or none in our tests, it missed measured formation enthalpies by 0.05 eV per atom and volumes by 1.5% on average. Its competing phases and elements may have used any of our builds. Put on one zero, their energies agreed within 0.13 meV per atom in nine of ten, but about one magnetic run in fifty ended in another state."}, "notes": ["A learned potential took the relaxation's first steps, and DFT finished it. No distortion of lower symmetry was looked for, except any that an order of spins or orbitals brings, so the crystal may be unstable against one.", "The hull is built from a list of measured and predicted phases of these elements, in the same method. Most of those were relaxed by a learned potential and then loosely by DFT, which in a few left the potential's cell as it was.", "In our tests the cohesive energies of 22 transition metals missed by 0.4 eV per atom on average, and a compound carries its elements' errors in proportion.", "The states at the Fermi level are averaged over about 0.1 eV.", "A label such as Y1 counts that element's sites, in the structure's order.", "The formation energy is relative to double hcp La, hcp Y (ferromagnetic in r²SCAN, unlike the real metal; the moments lower that metal by about 40 meV per Y atom) and fcc Ag.", "Our list of phases has no other structure of this formula, so none was compared."], "structure": {"cell": {"a": 3.628, "c": 12.65}, "sites": [["La", "1a", 0, 0, 0], ["Y", "1d", 0.5, 0.5, 0.5], ["Y", "2h", 0.5, 0.5, 0.2148], ["Ag", "2g", 0, 0, 0.3548]], "relaxed_in": "r²SCAN", "before_relaxation": {"source": "a calculated one from the Alexandria database", "space_group": "P4/mmm", "cell": {"a": 3.651, "c": 12.538}, "sites": [["La", "1a", 0, 0, 0], ["Y", "1d", 0.5, 0.5, 0.5], ["Y", "2h", 0.5, 0.5, 0.2112], ["Ag", "2g", 0, 0, 0.3533]]}}, "values": {"formation_energy_eV_per_atom": -0.186, "energy_above_hull_meV_per_atom": 32, "cohesive_energy_eV_per_atom": 3.86, "band_gap_eV": 0.0, "states_at_fermi_level_per_eV_per_atom": 1.08, "unenhanced_sommerfeld_coefficient_mJ_per_K2_per_mol_of_atoms": 2.54, "density_g_per_cm3": 6.2, "volume_Å3_per_atom": 27.75, "magnetic_order": "none", "dimensions_of_bonding": 3, "is_polar": false, "nearest_neighbours_Å": {"Y–Ag": 3.12, "La–La": 3.63}, "neighbours": {"La": "4 La at 3.63 Å and 8 Y at 3.74 Å [cuboctahedron]", "Y1": "8 Ag at 3.16 Å and 6 Y (2 at 3.61 and 4 at 3.63 Å)", "Y2": "4 Ag at 3.12 Å, 5 Y (1 at 3.61 and 4 at 3.63 Å) and 4 La at 3.74 Å", "Ag": "8 Y (4 at 3.12 and 4 at 3.16 Å) and 5 Ag (4 at 3.63 and 1 at 3.67 Å)"}, "lowest_mixture_of_other_formulas": [{"formula": "Y2Ag", "space_group": "Pnma", "share_of_atoms": 0.5, "formation_energy_eV_per_atom": -0.221, "structure_is_by_analogy": true}, {"formula": "YAg", "space_group": "Pm-3m", "share_of_atoms": 0.333, "formation_energy_eV_per_atom": -0.323, "structure_is_from": "the Materials Project"}, {"formula": "La", "share_of_atoms": 0.167}], "energy_above_that_mixture_meV_per_atom": 32}, "notes_on_the_results": {"notes": ["No lower state came from starting with parallel or opposed spins."]}, "run_times": {"relaxation_and_ground_state": ["The learned potential PET-MAD, first guess at the structure, which DFT may not use (6 atoms): 17 s on 4 vCPUs (AMD EPYC).", "r²SCAN single point, 16 runs: from 8 s (6 atoms, 196 k-points, light settings) to 34 s (12 atoms, 100 k-points, spin-polarised, light settings) on 4 vCPUs (AMD EPYC), summing to 4.6 min.", "r²SCAN single point (12 atoms, 128 k-points, spin-polarised, light settings): 14 s on 16 vCPUs (AMD EPYC).", "r²SCAN relaxation (6 atoms, 200 k-points, 5 steps): 16 s on 4 vCPUs (AMD EPYC).", "r²SCAN single point with band energies (6 atoms, 256 k-points, bands at 149 k-points): 13 s on 4 vCPUs (AMD EPYC).", "Together these used 25 vCPU-minutes."]}}